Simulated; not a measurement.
{"formula": "Fe6Ga5", "space_group": "C2/m", "property": "surface energy and work function", "of": {"face": "(1 1 0)", "terminations": ["half a plane of Ga, with FeGa at 0.45 Å beneath it as cut", "half a plane of Ga, with Fe at 0.12 Å beneath it as cut"]}, "method": {"name": "r²SCAN on a slab", "program": "dft", "known_error": "In our r²SCAN tests on four faces of Fe and Ni, work functions were 0.25 to 1.0 eV too low, and Fe's mean surface energy matched measurement; other magnets' are untested."}, "notes": ["Those differ slightly, which adds to the error of any difference between the runs, and can by itself fail a check.", "The slab was started in the crystal's magnetic order, and no other was tried at the face.", "The surface stress is rough: in our test on one face of a metal, it went from 0.8 to 1.9 N/m with the mesh and the thickness.", "The moments are sizes, for each element's outermost atoms, however deep those lie. Each is within a sphere whose radius is about 0.4 of its atom's shortest bond, so a change in that bond at the face changes the value by that alone.", "The cut leaves half of one plane on each side, and a face that ends in a whole plane can have very different values.", "The slab's two sides differ, so its energy and stress are their means, and any pair of numbers is in the order of the terminations.", "The slab is bare and stoichiometric. A learned potential (PET-OMat) chose its cut and starting positions, from which r²SCAN relaxed it, with its middle held. A reconstruction may have been missed, and no other thickness was tried.", "The remaining notes are on the crystal's structure and ground state.", "r²SCAN puts the magnetic metals Cr, Fe and Co too low in energy beside many of their compounds, so one that has been made can seem unstable, most of all where that element is among its competing phases.", "r²SCAN can give a metal moments that are too large, or that the real one lacks, and can choose the wrong order."], "structure": {"cell": {"a": 10.052, "b": 7.88, "c": 7.648, "beta": 107.08}, "sites": [["Fe", "4e", 0.25, 0.25, 0], ["Fe", "4g", 0, 0.207, 0], ["Fe", "4i", 0.1082, 0, 0.8112], ["Fe", "4i", 0.3678, 0, 0.4944], ["Fe", "8j", 0.2236, 0.2753, 0.3298], ["Ga", "4i", 0.1183, 0, 0.4726], ["Ga", "4i", 0.1878, 0, 0.1613], ["Ga", "4i", 0.3745, 0, 0.9055], ["Ga", "8j", 0.0387, 0.3026, 0.7049]], "relaxed_in": "r²SCAN", "starting_structure": "a calculated one from the Materials Project", "slab": {"atoms": 88, "thickness_A": 12.2, "surface_cell": {"a": 7.65, "b": 12.77, "gamma": 76.6}}}, "values": {"mean_surface_energy_J_per_m2": 1.84, "work_function_eV": [4.38, 4.24], "mean_tensile_surface_stress_averaged_over_directions_N_per_m": 1.5, "outer_atoms_move_out_from_slab_middle_A": [{"Ga": -0.09}, {"Ga": -0.14}], "moment_within_spheres_of_topmost_atoms_μB": [{"Fe": 2.92}, {"Fe": 2.85}], "their_moment_within_spheres_in_the_crystal_μB": [{"Fe": 2.67}, {"Fe": 2.63}]}, "ground_state": {"method": "r²SCAN", "program": "dft", "energy_above_hull_meV_per_atom": 11, "magnetic_order": "ferromagnetic"}, "notes_on_the_results": {"notes": ["The cut breaks 34.7 Fe–Ga (2.47 to 3.04 Å), 16.8 Fe–Fe (2.54 to 2.89 Å) and 10.5 Ga–Ga (2.67 to 3.21 Å) bonds per nm², for the two new faces together.", "Another cut of this face gives 1.84 J/m², as the mean of its two sides.", "Another cut of this face gives 1.85 J/m²."]}, "run_times": {"this_property": ["The learned potential PET-OMat, first guess at the structure, which DFT may not use (22 atoms): 8 s on 4 vCPUs (AMD EPYC).", "The learned potential PET-OMat, screening and relaxations of candidate slabs, 4 runs (at most 96 atoms): from 1.9 min (1 face) to 5.4 min (12 faces) on 16 vCPUs, summing to 12 min.", "r²SCAN relaxation in a fixed cell, 6 runs (spin-polarised, cell with vacuum): from 3.1 min (44 atoms, 36 k-points, 6 steps) to 10 min (88 atoms, 18 k-points, 8 steps) on 16 vCPUs (AMD EPYC), summing to 36 min.", "r²SCAN single point, 9 runs (spin-polarised): from 1.8 min (22 atoms, 9×9×9 k-mesh) to 8.8 min (88 atoms, 40 k-points, cell with vacuum) on 16 vCPUs (AMD EPYC), summing to 46 min.", "r²SCAN single point, 3 runs (spin-polarised): from 7.0 min (44 atoms, 440 k-points) to 14 min (88 atoms, 40 k-points, cell with vacuum) on 32 vCPUs, summing to 29 min.", "r²SCAN relaxation in a fixed cell, unfinished (88 atoms, 20 k-points, spin-polarised, cell with vacuum): 5.1 h on 16 vCPUs (AMD EPYC).", "r²SCAN relaxation in a fixed cell (88 atoms, 15 k-points, spin-polarised, cell with vacuum, 5 steps): 4.8 h on 16 vCPUs (AMD EPYC).", "Together these used 199 vCPU-hours.", "These runs were for 8 cuts of its faces together."]}}